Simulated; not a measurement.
{"formula": "Ba2MgZn3Al4", "space_group": "P-4m2", "property": "Bader charges", "method": {"name": "r²SCAN, with Bader's analysis of the density", "program": "our DFT code", "known_error": "In our tests on over 100 crystals, our DFT code's and VASP's mean charges of an element differed by 0.01 e in the median, and by about 0.3 e at most, in perchlorates, where our DFT code's match a calculation with all the electrons."}, "notes": ["Sites are numbered by element in the order of the structure's list, and are given only where an element's atoms differ by 0.05 e or more.", "A Bader charge is not an oxidation state: in a salt it's usually smaller, and in an alloy it also counts how the atoms share the space.", "Our own script averages the atoms' charges, and gives any maximum of the density on a bond between two like atoms of a non-metal or metalloid to those atoms.", "Electrons between the atoms, as in an electride, count as an atom's unless the density has a maximum there."], "structure": {"cell": {"a": 4.543, "c": 11.395}, "sites": [["Ba", "2g", 0, 0.5, 0.2566], ["Mg", "1a", 0, 0, 0], ["Zn", "1b", 0.5, 0.5, 0], ["Zn", "2g", 0, 0.5, 0.6254], ["Al", "1c", 0.5, 0.5, 0.5], ["Al", "1d", 0, 0, 0.5], ["Al", "2g", 0, 0.5, 0.8618]], "relaxed_in": "r²SCAN", "starting_structure": "a calculated one from the Alexandria database"}, "values": {"mean_charges_e": {"Ba": 1.16, "Mg": 1.36, "Zn": -0.98, "Al": -0.18}, "charges_of_unlike_sites_e": {"Zn1": -0.81, "Zn2": -1.07, "Al1": 0.34, "Al2": 0.34, "Al3": -0.71}, "mean_basin_volumes_Å3": {"Ba": 27.0, "Mg": 8.5, "Zn": 25.4, "Al": 24.1}}, "ground_state": {"method": "r²SCAN", "program": "our DFT code", "energy_above_hull_meV_per_atom": 51, "magnetic_order": "none"}, "run_times": {"this_property": ["Our DFT code, r²SCAN single point with Bader charges (10 atoms, 384 k-points): 30 s on 4 vCPUs (AMD EPYC)."]}}